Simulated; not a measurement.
{"formula": "CdSbAt", "space_group": "P2_1/m", "property": "effective masses", "method": {"name": "r²SCAN+rVV10 without spin–orbit coupling or phonons, as the bare bands' conductivity masses, averaged over each edge's carriers at 300 K", "program": "The DFT code and BoltzTraP2 26.3.1", "known_error": "Without spin–orbit coupling, masses in compounds of Tl, Pb, Bi, Po or At can be far off, and in our tests on two lead chalcogenides were about four times the measured ones or more."}, "notes": ["The layers lie in the ab plane.", "A carrier's mass is the harmonic mean over directions.", "The distance to the next band is the least at one k-point, among the states within 0.1 eV of the edge.", "Spin–orbit coupling on its heavy atoms can change the masses markedly.", "Coordinates of k are in the reciprocal axes of the conventional cell.", "The remaining notes are on the crystal's structure and ground state.", "Nearly all the compounds of At from which the hull is built are copies of like elements' compounds, so a missing competing phase is likelier than usual.", "Spin–orbit coupling, left out unless a result names it, is strong in At. In our r²SCAN tests it raised four astatides' formation energies by 0.2 eV per At atom, lowered KAtF₄'s by as much, and narrowed the astatides' gaps by up to 0.9 eV.", "The ground state's two gaps alone don't show whether spin–orbit coupling has inverted the bands.", "With spin–orbit coupling a gap in r²SCAN+rVV10 is usually too narrow, unless the bands are inverted, so it needn't be nearer the real one than the gap without."], "caution": "Some of these results are doubtful; see the notes after them.", "values": {"electron_mass_mₑ": 0.16, "electron_masses_by_direction_mₑ": {"along b": 0.097, "at 13° from the normal to the ab plane": 0.18, "at 13° from a": 0.43}, "electron_mass_within_layers_mₑ": 0.16, "electron_density_of_states_mass_mₑ": 0.18, "effective_density_of_conduction_states_at_300_K_per_cm3": 1.9e+18, "conduction_bottom_at": "zone-boundary point k = (0, 0, 0.5)", "distance_to_the_next_conduction_band_eV": 0.84, "hole_mass_mₑ": 0.63, "hole_masses_by_direction_mₑ": {"along a": 0.24, "along b": 2.5, "normal to the ab plane": 5.2}, "hole_mass_within_layers_mₑ": 0.44, "hole_density_of_states_mass_mₑ": 1.2, "effective_density_of_valence_states_at_300_K_per_cm3": 3.3e+19, "valence_top_at": "zone-boundary point k = (0, 0, 0.5)", "distance_to_the_next_valence_band_eV": 0.7}, "structure": {"cell": {"a": 4.885, "b": 4.328, "c": 11.493, "beta": 105.67}, "sites": [["Cd", "2e", 0.1828, 0.25, 0.2084], ["Sb", "2e", 0.592, 0.25, 0.0823], ["At", "2e", 0.8421, 0.25, 0.6247]], "relaxed_in": "r²SCAN+rVV10", "starting_structure": "a guess, made by putting other elements into another crystal's structure, with its cell estimated from like compounds, by learned potentials and a fit to DFT's volumes"}, "ground_state": {"method": "r²SCAN+rVV10", "program": "dft", "energy_above_hull_meV_per_atom": 38, "magnetic_order": "none"}, "notes_on_the_results": {"notes": ["Spin–orbit coupling may invert these bands, which would make these masses false.", "The remaining notes are on the crystal's structure and ground state.", "In r²SCAN+rVV10, a gap as narrow as this crystal's is often half the real one, or less."]}, "run_times": {"this_property": ["r²SCAN+rVV10 single point with band energies (6 atoms, 100 k-points, bands at 66 k-points): 48 s on 4 vCPUs (Intel Xeon).", "r²SCAN+rVV10 single point with band energies, 5 runs (6 atoms, 100 k-points): from 14 s (bands at 211 k-points) to 35 s (bands at 320 k-points) on 16 vCPUs, summing to 2.1 min.", "BoltzTraP2, band interpolation and Boltzmann transport (6 atoms, 2 bands, 675 irreducible k-points): 26 s on 4 vCPUs (AMD EPYC).", "Together these used 39 vCPU-minutes."]}}